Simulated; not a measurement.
{"formula": "LaAsO4", "space_group": "I4_1/amd", "property": "band gap under pressure", "method": {"name": "r²SCAN, from cells of slightly less and more volume with the shape and atoms relaxed, at 0 K", "program": "dft", "known_error": "In our tests of r²SCAN on nine mostly stiff crystals without moments, the gap's dE/d ln V was on average 1.0 eV from the measured one and its dE/dP 7 meV per GPa, though a soft crystal's error per GPa can be many times that."}, "notes": ["The remaining notes are on the crystal's structure and ground state.", "The gap in r²SCAN is typically 20 to 30% too narrow, by our tests."], "caution": "The crystal's structure or ground state is in some doubt; see the notes after the results.", "structure": {"origin_choice": 2, "cell": {"a": 7.401, "c": 6.568}, "sites": [["La", "4a", 0, 0.75, 0.125], ["As", "4b", 0, 0.25, 0.375], ["O", "16h", 0, 0.0731, 0.2118]], "relaxed_in": "r²SCAN", "starting_structure": "a calculated one from the Alexandria database"}, "values": {"gap_slope_with_pressure_meV_per_GPa": 38.3, "gap_slope_with_log_volume_eV": -4.35, "least_direct_gap_slope_with_log_volume_eV": -5.16, "hydrostatic_bulk_modulus_GPa": 113}, "ground_state": {"method": "r²SCAN", "program": "dft", "energy_above_hull_meV_per_atom": 15, "band_gap_eV": 4.86, "magnetic_order": "none"}, "notes_on_the_results": {"notes": ["With 2% less and more volume (steps of 0.02 in ln V), and the shape and atoms relaxed, the pressure changes by +2.41 and −2.13 GPa, which is a bulk modulus of 113 GPa. Each 1% of volume changes a by 0.43% and c by 0.14%.", "The r²SCAN gap changes by +86 meV when squeezed and by −88 meV when stretched, so dE/d ln V is −4.35 eV and dE/dP is 38.3 meV per GPa.", "The least direct gap changes by +105 meV when squeezed and by −101 meV when stretched, so its dE/d ln V is −5.16 eV and its dE/dP is 45.5 meV per GPa.", "The remaining notes are on the crystal's structure and ground state.", "The crystal lies 15 meV per atom above another structure of this formula, one from the Materials Project in space group P2_1/c."]}, "run_times": {"this_property": ["r²SCAN relaxation in a fixed cell, 5 runs (12 atoms, 6×6×6 k-mesh): from 6 s (1 step) to 10 s (2 steps) on 16 vCPUs (AMD EPYC), summing to 43 s.", "r²SCAN single point with band energies, 3 runs (12 atoms, 45 k-points, bands at 38 k-points): 7 to 8 s each on 4 vCPUs (AMD EPYC), summing to 23 s.", "Together these used 13 vCPU-minutes."]}}